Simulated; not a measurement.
{"formula": "Ag5Sn2Se7", "space_group": "C2", "property": "relaxed structure and formation energy", "method": {"name": "r²SCAN+rVV10", "program": "dft"}, "notes": ["A learned potential took the relaxation's first steps, and DFT finished it. No distortion of lower symmetry was looked for, except any that an order of spins or orbitals brings, so the crystal may be unstable against one.", "The values with spin–orbit coupling rest on a further run, with no atom moved. All the others leave it out.", "The hull is built from a list of measured and predicted phases of these elements, in the same method. Most of those were relaxed by a learned potential and then loosely by DFT, which in a few left the potential's cell as it was.", "In our tests the cohesive energies of 22 transition metals missed by 0.4 eV per atom on average, and a compound carries its elements' errors in proportion.", "The states at the Fermi level are averaged over about 0.1 eV.", "A label such as Ag1 counts that element's sites, in the structure's order.", "The formation energy is relative to fcc Ag, grey Sn and trigonal Se.", "Our list of phases has no other structure of this formula, so none was compared."], "structure": {"cell": {"a": 13.262, "b": 6.12, "c": 9.388, "beta": 98.72}, "sites": [["Ag", "2a", 0, 0, 0], ["Ag", "4c", 0.1402, 0.0339, 0.4334], ["Ag", "4c", 0.2051, 0.5285, 0.1391], ["Sn", "4c", 0.0755, 0.5044, 0.719], ["Se", "2b", 0, 0.7548, 0.5], ["Se", "4c", 0.0672, 0.269, 0.2119], ["Se", "4c", 0.1458, 0.7721, 0.9164], ["Se", "4c", 0.2194, 0.2789, 0.6455]], "relaxed_in": "r²SCAN+rVV10", "before_relaxation": {"source": "a guess, made by putting other elements into another crystal's structure, and relaxing or resizing it with learned potentials", "space_group": "C2", "cell": {"a": 13.489, "b": 6.048, "c": 9.532, "beta": 98.24}, "sites": [["Ag", "2a", 0, 0, 0], ["Ag", "4c", 0.1401, 0.0213, 0.4353], ["Ag", "4c", 0.2071, 0.5199, 0.1384], ["Sn", "4c", 0.0752, 0.4957, 0.7198], ["Se", "2b", 0, 0.7441, 0.5], ["Se", "4c", 0.068, 0.2617, 0.2157], ["Se", "4c", 0.1443, 0.763, 0.9161], ["Se", "4c", 0.218, 0.2703, 0.6459]]}}, "values": {"formation_energy_eV_per_atom": -0.226, "energy_above_hull_meV_per_atom": 34, "cohesive_energy_eV_per_atom": 3.2, "band_gap_eV": 0.0, "states_at_fermi_level_per_eV_per_atom": 0.43, "unenhanced_sommerfeld_coefficient_mJ_per_K2_per_mol_of_atoms": 1.01, "density_g_per_cm3": 5.86, "volume_Å3_per_atom": 26.9, "magnetic_order": "none", "formation_energy_with_spin_orbit_eV_per_atom": -0.224, "band_gap_with_spin_orbit_eV": 0.0, "states_at_fermi_level_with_spin_orbit_per_eV_per_atom": 0.42, "dimensions_of_bonding": 3, "is_polar": true, "nearest_neighbours_Å": {"Sn–Se": 2.53, "Ag–Se": 2.58}, "neighbours": {"Ag1, Ag2 and Ag3": "4 Se at 2.58 to 2.67 Å [AgSe₄ tetrahedron, angles 103 to 115°]", "Sn": "4 Se (1 at 2.53, 2 at 2.54 and 1 at 2.64 Å) [SnSe₄ tetrahedron, angles 104 to 113°]", "Se1": "2 Sn at 2.64 Å and 2 Ag at 2.67 Å", "Se2, Se3 and Se4": "1 Sn at 2.53 to 2.54 Å and 3 Ag at 2.58 to 2.64 Å"}, "lowest_mixture_of_other_formulas": [{"formula": "Ag8SnSe6", "space_group": "Pmn2_1", "share_of_atoms": 0.625, "formation_energy_eV_per_atom": -0.191, "structure_is_from": "the Materials Project"}, {"formula": "SnSe2", "space_group": "P-3m1", "share_of_atoms": 0.304, "formation_energy_eV_per_atom": -0.443, "structure_is_from": "the Materials Project"}, {"formula": "AgSe2", "space_group": "Pa-3", "share_of_atoms": 0.071, "formation_energy_eV_per_atom": -0.088, "structure_is_by_analogy": true}], "energy_above_that_mixture_meV_per_atom": 34}, "notes_on_the_results": {"notes": ["Through their 4 Se, Ag1 and Ag3 each share corners with 8 Ag (Ag–Se–Ag 102 to 111°) and 4 Sn. Through its 4 Se, Ag2 shares corners with 7 Ag (Ag–Se–Ag 100 to 111°) and 5 Sn. Through its 4 Se, Sn shares corners with 11 Ag and 1 Sn (Sn–Se–Sn 109°).", "The relaxed crystal is itself among the listed phases, one built by analogy with a form of Cu₅Sn₂Se₇.", "No lower state came from starting with parallel spins."], "on_the_method": {"known_error": "On compounds with a large volume per atom in our tests, it missed measured formation enthalpies by 0.06 eV per atom and volumes by 1.7% on average. Its competing phases and elements may have used any of our builds. Put on one zero, their energies agreed within 0.13 meV per atom in nine of ten, but about one magnetic run in fifty ended in another state."}}, "run_times": {"relaxation_and_ground_state": ["The learned potential PET-MAD, first guess at the structure, which DFT may not use (14 atoms): 16 s on 4 vCPUs (AMD EPYC).", "r²SCAN+rVV10 single point (14 atoms, 30 k-points, spin-polarised): 43 s on 4 vCPUs (AMD EPYC).", "r²SCAN+rVV10 single point, 4 runs (14 atoms): from 7 s (100 k-points, light settings) to 34 s (240 k-points) on 16 vCPUs (AMD EPYC), summing to 76 s.", "r²SCAN+rVV10 relaxation (14 atoms, 108 k-points, 5 steps): 44 s on 16 vCPUs (AMD EPYC).", "r²SCAN+rVV10 single point with band energies (14 atoms, 162 k-points, bands at 164 k-points): 47 s on 16 vCPUs (AMD EPYC).", "r²SCAN+rVV10 single point with density of states (14 atoms, 60 k-points, 480-point k-mesh for the density of states): 26 s on 16 vCPUs (AMD EPYC).", "r²SCAN+rVV10+SOC single point with density of states (14 atoms, 60 k-points, 480-point k-mesh for the density of states): 2.2 min on 16 vCPUs (AMD EPYC).", "Together these used 91 vCPU-minutes."]}}